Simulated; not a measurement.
{"formula": "Ba2SiTe2Se2", "space_group": "P2_1/m", "property": "infrared spectrum", "method": {"name": "r²SCAN+rVV10, from the harmonic vibrations at Γ and the Born charges, with the response to a field in r²SCAN", "program": "dft", "known_error": "In our tests of r²SCAN on 200 measured infrared and Raman lines of 41 crystals, half of the frequencies were within 1.6% and nine in ten within 7%, soft ones worst, but no intensity was compared with a measurement."}, "notes": ["By symmetry, the optical modes are 13Ag + 8Bg, seen in Raman spectra alone; and 7Au + 11Bu, seen in infrared spectra alone.", "Only a few kinds of bond are examined in naming a mode's motion, so it may also stretch others.", "The lines are at their harmonic, transverse frequencies. Stability away from Γ wasn't calculated. Intensities are areas, averaged over directions and for a mole of the formula as it's written. A relative one has the largest as 100, and is null where symmetry forbids the line. Brackets give the direction of the field that is absorbed. Only the main shares of the kinetic energy are given.", "The values leave out spin–orbit coupling.", "The remaining notes are on the crystal's structure and ground state.", "The gap in r²SCAN+rVV10 is typically 20 to 30% too narrow, by our tests.", "With spin–orbit coupling a gap in r²SCAN+rVV10 is usually too narrow, so it needn't be nearer the real one than the gap without."], "structure": {"cell": {"a": 7.318, "b": 7.169, "c": 9.363, "beta": 108.69}, "sites": [["Ba", "2e", 0.2111, 0.25, 0.0485], ["Ba", "2e", 0.2442, 0.25, 0.5628], ["Si", "2e", 0.7959, 0.25, 0.2057], ["Te", "2e", 0.6019, 0.25, 0.3835], ["Te", "2e", 0.6282, 0.25, 0.9261], ["Se", "4f", 0.0037, 0.4998, 0.7393]], "relaxed_in": "r²SCAN+rVV10", "starting_structure": "a calculated one from the Open Quantum Materials Database"}, "values": {"infrared_active_lines": 18, "strongest_line_cm-1": 370, "its_intensity_km_per_mol": 370, "total_intensity_km_per_mol": 1355, "highest_polar_longitudinal_frequency_cm-1": 421, "lines": [{"frequency_cm-1": 37, "symmetry": "Ag", "relative_intensity": null, "raman_active": true, "kinetic_energy": "Ba 44%, Te 37%, Se 17%"}, {"frequency_cm-1": 47, "symmetry": "Au (∥ b)", "relative_intensity": 2, "raman_active": false, "kinetic_energy": "Te 62%, Ba 33%"}, {"frequency_cm-1": 50, "symmetry": "Bg", "relative_intensity": null, "raman_active": true, "kinetic_energy": "Te 66%, Ba 29%"}, {"frequency_cm-1": 56, "symmetry": "Au (∥ b)", "relative_intensity": 13, "raman_active": false, "kinetic_energy": "Te 52%, Ba 29%, Se 19%"}, {"frequency_cm-1": 59, "symmetry": "Bg", "relative_intensity": null, "raman_active": true, "kinetic_energy": "Te 43%, Ba 42%"}, {"frequency_cm-1": 60, "symmetry": "Bu (⊥ b)", "relative_intensity": 4, "raman_active": false, "kinetic_energy": "Ba 74%, Te 22%"}, {"frequency_cm-1": 61, "symmetry": "Ag", "relative_intensity": null, "raman_active": true, "kinetic_energy": "Te 36%, Ba 34%, Se 24%", "motion": "shifts SiTe₂Se₂ groups"}, {"frequency_cm-1": 63, "symmetry": "Bg", "relative_intensity": null, "raman_active": true, "kinetic_energy": "Te 53%, Ba 28%, Se 19%", "motion": "turns SiTe₂Se₂ groups"}, {"frequency_cm-1": 64, "symmetry": "Ag", "relative_intensity": null, "raman_active": true, "kinetic_energy": "Te 56%, Ba 39%"}, {"frequency_cm-1": 66, "symmetry": "Bu (⊥ b)", "relative_intensity": 2, "raman_active": false, "kinetic_energy": "Te 78%, Ba 15%", "motion": "turns SiTe₂Se₂ groups"}, {"frequency_cm-1": 70, "symmetry": "Au (∥ b)", "relative_intensity": 0, "raman_active": false, "kinetic_energy": "Ba 67%, Te 30%"}, {"frequency_cm-1": 74, "symmetry": "Ag", "relative_intensity": null, "raman_active": true, "kinetic_energy": "Ba 75%"}, {"frequency_cm-1": 81, "symmetry": "Ag", "relative_intensity": null, "raman_active": true, "kinetic_energy": "Te 64%, Ba 25%"}, {"frequency_cm-1": 82, "symmetry": "Bg", "relative_intensity": null, "raman_active": true, "kinetic_energy": "Ba 72%, Te 20%"}, {"frequency_cm-1": 86, "symmetry": "Ag", "relative_intensity": null, "raman_active": true, "kinetic_energy": "Ba 53%, Te 35%"}, {"frequency_cm-1": 87, "symmetry": "Bu (⊥ b)", "relative_intensity": 34, "raman_active": false, "kinetic_energy": "Ba 64%, Te 31%"}, {"frequency_cm-1": 89, "symmetry": "Bg", "relative_intensity": null, "raman_active": true, "kinetic_energy": "Se 78%"}, {"frequency_cm-1": 92, "symmetry": "Ag", "relative_intensity": null, "raman_active": true, "kinetic_energy": "Ba 59%, Te 29%"}, {"frequency_cm-1": 95, "symmetry": "Bu (⊥ b)", "relative_intensity": 26, "raman_active": false, "kinetic_energy": "Te 47%, Ba 47%"}, {"frequency_cm-1": 99, "symmetry": "Bu (⊥ b)", "relative_intensity": 5, "raman_active": false, "kinetic_energy": "Te 53%, Se 26%, Ba 16%", "motion": "bends SiTe₂Se₂ groups"}, {"frequency_cm-1": 100, "symmetry": "Au (∥ b)", "relative_intensity": 18, "raman_active": false, "kinetic_energy": "Se 61%, Ba 23%"}, {"frequency_cm-1": 102, "symmetry": "Ag", "relative_intensity": null, "raman_active": true, "kinetic_energy": "Ba 53%, Te 37%"}, {"frequency_cm-1": 107, "symmetry": "Bu (⊥ b)", "relative_intensity": 9, "raman_active": false, "kinetic_energy": "Ba 86%"}, {"frequency_cm-1": 112, "symmetry": "Au (∥ b)", "relative_intensity": 1, "raman_active": false, "kinetic_energy": "Se 93%", "motion": "bends SiTe₂Se₂ groups"}, {"frequency_cm-1": 114, "symmetry": "Bg", "relative_intensity": null, "raman_active": true, "kinetic_energy": "Se 84%", "motion": "bends SiTe₂Se₂ groups"}, {"frequency_cm-1": 117, "symmetry": "Au (∥ b)", "relative_intensity": 14, "raman_active": false, "kinetic_energy": "Se 78%", "motion": "bends SiTe₂Se₂ groups"}, {"frequency_cm-1": 124, "symmetry": "Bg", "relative_intensity": null, "raman_active": true, "kinetic_energy": "Se 78%, Ba 17%", "motion": "bends SiTe₂Se₂ groups"}, {"frequency_cm-1": 140, "symmetry": "Bu (⊥ b)", "relative_intensity": 15, "raman_active": false, "kinetic_energy": "Se 63%, Te 23%", "motion": "bends SiTe₂Se₂ groups"}, {"frequency_cm-1": 145, "symmetry": "Ag", "relative_intensity": null, "raman_active": true, "kinetic_energy": "Se 72%, Te 23%", "motion": "bends SiTe₂Se₂ groups"}, {"frequency_cm-1": 148, "symmetry": "Ag", "relative_intensity": null, "raman_active": true, "kinetic_energy": "Se 53%, Te 35%", "motion": "bends SiTe₂Se₂ groups"}, {"frequency_cm-1": 152, "symmetry": "Bu (⊥ b)", "relative_intensity": 4, "raman_active": false, "kinetic_energy": "Se 59%, Te 36%", "motion": "bends SiTe₂Se₂ groups"}, {"frequency_cm-1": 195, "symmetry": "Bu (⊥ b)", "relative_intensity": 6, "raman_active": false, "kinetic_energy": "Se 71%, Te 22%", "motion": "stretches Si–Te symmetrically"}, {"frequency_cm-1": 195, "symmetry": "Ag", "relative_intensity": null, "raman_active": true, "kinetic_energy": "Se 71%, Te 23%", "motion": "stretches Si–Te symmetrically"}, {"frequency_cm-1": 363, "symmetry": "Ag", "relative_intensity": null, "raman_active": true, "kinetic_energy": "Si 90%", "motion": "stretches Si–Te antisymmetrically"}, {"frequency_cm-1": 370, "symmetry": "Bu (⊥ b)", "relative_intensity": 100, "raman_active": false, "kinetic_energy": "Si 91%", "motion": "stretches Si–Te antisymmetrically"}, {"frequency_cm-1": 399, "symmetry": "Ag", "relative_intensity": null, "raman_active": true, "kinetic_energy": "Si 83%", "motion": "stretches Si–Se symmetrically"}, {"frequency_cm-1": 401, "symmetry": "Bu (⊥ b)", "relative_intensity": 56, "raman_active": false, "kinetic_energy": "Si 83%", "motion": "stretches Si–Se symmetrically"}, {"frequency_cm-1": 411, "symmetry": "Bg", "relative_intensity": null, "raman_active": true, "kinetic_energy": "Si 81%, Se 19%", "motion": "stretches Si–Se antisymmetrically"}, {"frequency_cm-1": 411, "symmetry": "Au (∥ b)", "relative_intensity": 57, "raman_active": false, "kinetic_energy": "Si 81%, Se 19%", "motion": "stretches Si–Se antisymmetrically"}]}, "ground_state": {"method": "r²SCAN+rVV10", "program": "dft", "energy_above_hull_meV_per_atom": 0, "magnetic_order": "none"}, "notes_on_the_results": {"notes": ["The Born charges, as means over directions and each element's atoms, are 2.71 for Ba, 2.31 for Si, −1.97 for Te and −1.90 for Se. A line's dipole needn't follow from the mean Born charges, since their principal values run from 2.11 to 3.35 for Ba, from 1.98 to 2.84 for Si and from −3.02 to −1.50 for Te."]}, "run_times": {"this_property": ["r²SCAN+rVV10 finite-difference Γ-point phonons with their ground state (14 atoms, 36 k-points): 2.1 min on 16 vCPUs (AMD EPYC).", "r²SCAN DFPT permittivity and Born charges with their ground state (14 atoms, 36 k-points, further k-points of its own for the field's response): 52 s on 16 vCPUs (AMD EPYC).", "Together these used 47 vCPU-minutes."]}}